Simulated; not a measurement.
{"formula": "In3O2F5", "space_group": "Pnma", "property": "band gap under pressure", "method": {"name": "r²SCAN, from cells of slightly less and more volume with the shape and atoms relaxed, at 0 K", "program": "dft", "known_error": "In our tests of r²SCAN on nine mostly stiff crystals without moments, the gap's dE/d ln V was on average 1.0 eV from the measured one and its dE/dP 7 meV per GPa, though a soft crystal's error per GPa can be many times that."}, "notes": ["The remaining notes are on the crystal's structure and ground state.", "The gap of an oxide of Zn, Cd, In or tetravalent Sn in r²SCAN is often half the real one."], "values": {"gap_slope_with_pressure_meV_per_GPa": 42.0, "gap_slope_with_log_volume_eV": -5.09, "least_direct_gap_slope_with_log_volume_eV": -5.18, "hydrostatic_bulk_modulus_GPa": 121}, "structure": {"cell": {"a": 5.444, "b": 16.802, "c": 5.109}, "sites": [["In", "4c", 0.2317, 0.25, 0.0481], ["In", "8d", 0.1665, 0.0961, 0.4598], ["O", "8d", 0.0443, 0.6682, 0.7979], ["F", "4c", 0.0937, 0.25, 0.6574], ["F", "8d", 0.1238, 0.5132, 0.7107], ["F", "8d", 0.1657, 0.6214, 0.3194]], "relaxed_in": "r²SCAN", "starting_structure": "a guess, made by putting other elements into another crystal's structure, and relaxing or resizing it with learned potentials"}, "ground_state": {"method": "r²SCAN", "program": "dft", "energy_above_hull_meV_per_atom": 9, "band_gap_eV": 2.11, "magnetic_order": "none"}, "notes_on_the_results": {"notes": ["With 2% less and more volume (steps of 0.02 in ln V), and the shape and atoms relaxed, the pressure changes by +2.57 and −2.27 GPa, which is a bulk modulus of 121 GPa. Each 1% of volume changes a by 0.21%, b by 0.47% and c by 0.32%.", "The r²SCAN gap changes by +104 meV when squeezed and by −100 meV when stretched, so dE/d ln V is −5.09 eV and dE/dP is 42.0 meV per GPa.", "The least direct gap changes by +106 meV when squeezed and by −101 meV when stretched, so its dE/d ln V is −5.18 eV and its dE/dP is 42.8 meV per GPa."]}, "run_times": {"this_property": ["r²SCAN relaxation in a fixed cell, 6 runs (40 atoms, 100 k-points): from 20 s (4 steps) to 1.7 min (5 steps) on 16 vCPUs, summing to 6.5 min.", "r²SCAN single point with band energies, 3 runs (40 atoms, 18 k-points): from 8 s (bands at 33 k-points) to 17 s (bands at 48 k-points) on 16 vCPUs, summing to 35 s.", "Together these used 1.9 vCPU-hours."]}}